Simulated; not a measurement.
{"formula": "NaDy(SO4)2·H2O", "space_group": "P3_121", "property": "dielectric response", "method": {"name": "r²SCAN perturbation theory, at 0 K", "program": "our DFT code", "known_error": "In our tests against measurements, in r²SCAN, electronic permittivities of main-group and closed-shell compounds were typically 4% too high (65 crystals); in oxides with 4f in the core, three electronic ones were within 7%, but no tested crystal was molecular or hydrogen-bonded."}, "notes": ["Harmonic stretches of bonds to H lie several per cent above the real ones.", "The indices and the reflectance, at normal incidence, hold well below the gap and above the vibrations, and the polarisability is by Clausius and Mossotti's relation. A single permittivity is a mean over directions, and the single index and the reflectance follow from the mean electronic permittivity. The principal indices are listed lowest first, and the birefringence is their spread.", "Tensors have x along a and y in the plane of a and b, and a Born tensor is that of the atom at its site's listed position, with a row for each direction of the field. An element's sites are numbered in the structure's order.", "The listed frequencies are harmonic, at Γ and transverse, with each degenerate set given once, and a negative one is imaginary. Stability away from Γ wasn't calculated.", "The remaining notes are on the crystal's structure and ground state.", "Dy is calculated as trivalent, with its 4f electrons held in the core, so their moment and levels are left out. Its PAW file is pslibrary's, regenerated with an added f projector that was set by agreement with VASP.", "The gap in r²SCAN is usually too narrow, but the 4f levels that are left out, above all Pr's and Tb's, can really lie inside a wide gap, and make the real one narrower still."], "values": {"static_permittivity": null, "electronic_permittivity": 2.56, "ionic_permittivity": null, "refractive_index": 1.6, "principal_refractive_indices": [1.581, 1.581, 1.636], "birefringence": 0.055, "reflectance_below_the_gap": 0.053, "electronic_polarisability_Å3_per_formula_unit": 13.9, "static_permittivity_tensor": null, "electronic_permittivity_tensor": [[2.5, 0, 0], [0, 2.5, 0], [0, 0, 2.68]], "born_charges_e": [{"site": "Na", "mean": 1.17, "tensor": [[1.01, 0, 0], [0, 1.3, 0.02], [0, -0.04, 1.22]]}, {"site": "Dy", "mean": 3.91, "tensor": [[3.44, 0, 0], [0, 4.04, 0.01], [0, -0.18, 4.26]]}, {"site": "H", "mean": 0.49, "tensor": [[0.68, 0.04, 0.12], [0.09, 0.36, 0.03], [0.12, 0, 0.43]]}, {"site": "S", "mean": 3.55, "tensor": [[3.99, -0.13, -0.08], [0.06, 2.73, 0.19], [0.12, 0.07, 3.94]]}, {"site": "O1", "mean": -0.95, "tensor": [[-1.18, 0, 0], [0, -0.92, -0.06], [0, -0.03, -0.75]]}, {"site": "O2", "mean": -1.48, "tensor": [[-1.52, 0.13, -0.38], [0.12, -1.0, 0.07], [-0.37, 0.04, -1.92]]}, {"site": "O3", "mean": -1.42, "tensor": [[-1.02, -0.14, 0.07], [-0.15, -1.39, 0.33], [0.04, 0.32, -1.85]]}, {"site": "O4", "mean": -1.58, "tensor": [[-1.02, -0.57, 0.28], [-0.51, -2.15, 0.76], [0.25, 0.74, -1.58]]}, {"site": "O5", "mean": -1.62, "tensor": [[-2.51, -0.01, -0.72], [-0.09, -0.98, 0], [-0.79, 0.02, -1.39]]}], "infrared_active_frequencies_cm-1": [-138, -89, 56, 59, 79, 84, 103, 105, 118, 125, 134, 144, 144, 147, 157, 159, 165, 176, 184, 187, 194, 197, 201, 210, 224, 230, 237, 239, 243, 244, 317, 334, 341, 403, 410, 419, 439, 443, 452, 484, 498, 505, 585, 598, 608, 612, 613, 617, 651, 662, 674, 1006, 1009, 1009, 1096, 1100, 1102, 1134, 1135, 1145, 1167, 1168, 1230, 1598, 3732, 3803, 3806], "permittivity_that_each_adds": null, "other_optical_frequencies_cm-1": [69, 112, 134, 161, 168, 194, 208, 218, 317, 428, 446, 482, 585, 596, 671, 1015, 1096, 1119, 1145, 1605, 3729], "highest_polar_longitudinal_frequency_cm-1": 3809}, "structure": {"cell": {"a": 6.827, "c": 12.661}, "sites": [["Na", "3a", 0.4739, 0, "1/3"], ["Dy", "3b", 0.4374, 0, "5/6"], ["H", "6c", 0.0406, 0.9503, 0.5442], ["S", "6c", 0.0142, 0.4572, 0.4069], ["O", "3b", 0.089, 0, "5/6"], ["O", "6c", 0.1254, 0.3839, -0.0043], ["O", "6c", 0.1331, 0.6496, 0.3332], ["O", "6c", 0.1284, 0.6214, 0.8508], ["O", "6c", 0.1736, 0.4148, 0.4677]], "relaxed_in": "r²SCAN", "starting_structure": "a calculated one from the Materials Project"}, "ground_state": {"method": "r²SCAN", "program": "our DFT code", "energy_above_hull_meV_per_atom": 0, "magnetic_order_without_4f_moments": "none"}, "notes_on_the_results": {"notes": ["The static permittivity is too unsure to count as a result. A vibration at Γ is imaginary, at 138i cm⁻¹, so in r²SCAN the crystal would distort, unless zero-point motion or heat holds it. The ions' response holds only at a minimum. Moving the atoms along the vibration at 138i cm⁻¹ would lower the space group to P3_1. From the electrons and the real vibrations alone, the static permittivity would be 6.81 in the plane of a and b and 9.32 along c, with a mean of 7.64. That leaves out a polar vibration that came out imaginary or at zero, so a real crystal's value may be far higher for a field along that vibration's dipole.", "The lowest optical vibration's kinetic energy is 49% O and 47% H, and the highest one's 93% H.", "By site, the lowest vibration's kinetic energy is 47% H and 29% O1."]}, "run_times": {"this_property": ["Our DFT code, r²SCAN DFPT Γ-point phonons, permittivity and Born charges with their ground state (45 atoms, 36 k-points): 84 min on 16 vCPUs (Intel Xeon)."]}}